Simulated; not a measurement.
{"formula": "YInS3", "space_group": "P2_1/m", "property": "refractive index and optical absorption", "method": {"name": "r²SCAN+rVV10 by independent particles, moved to HSE06's gap, without excitons, local fields, phonons or spin–orbit coupling", "program": "dft", "known_error": "In our tests on 54 crystals with direct gaps over 1.2 eV, it missed the refractive index measured below the gap by 3% on average, while Abbe numbers were about a quarter too high, and absorption near the edge was often only half the measured."}, "notes": ["The onsets share the error of HSE06's gap. In our tests on 150 semiconductors to which it gave 1 to 4 eV, HSE06 missed the measured gap by 0.3 eV on average, and was up to about 1 eV too narrow in ionic ones.", "The remaining notes are on the crystal's structure and ground state.", "The gap in r²SCAN+rVV10 is typically 20 to 30% too narrow, by our tests."], "values": {"refractive_index_at_long_wavelengths": 2.28, "electronic_permittivity": 5.22, "refractive_index_at_589_nm": 2.41, "refractive_index_at_589_nm_by_polarisation": {"along b": 2.39, "at 27° from c": 2.4, "at 14° from a": 2.45}, "birefringence_at_long_wavelengths": 0.036, "birefringence_at_589_nm": 0.054, "abbe_number": 13, "onset_of_direct_absorption_at_1_per_μm_eV": 3.25, "onset_above_band_gap_eV": 0.25, "onset_of_direct_absorption_at_10_per_μm_eV": 3.68, "direct_absorption_at_589_nm_per_μm": 0, "efficiency_of_an_ideal_solar_cell_0.5_μm_thick_by_direct_absorption_percent": 2.4}, "structure": {"cell": {"a": 6.703, "b": 4.049, "c": 10.337, "beta": 103.45}, "sites": [["Y", "2e", 0.0178, 0.25, 0.334], ["In", "2e", 0.479, 0.25, 0.8231], ["S", "2e", 0.2149, 0.25, 0.5923], ["S", "2e", 0.6863, 0.25, 0.107], ["S", "2e", 0.8098, 0.25, 0.7706]], "relaxed_in": "r²SCAN+rVV10", "starting_structure": "a calculated one from the Alexandria database"}, "ground_state": {"method": "r²SCAN+rVV10", "program": "dft", "energy_above_hull_meV_per_atom": 81, "magnetic_order": "none"}, "notes_on_the_results": {"notes": ["Every transition is moved up by 0.62 eV, which makes the least direct gap 3.04 eV, as in HSE06. The band gap in HSE06 is 3.00 eV, and without phonons nothing is absorbed between the two.", "The transition across r²SCAN+rVV10's least direct gap, at Γ, is forbidden or nearly so: its Kane energy 2|p|²/m is under 0.01 eV. The first transition at that point whose mean Kane energy is 1 eV or more lies 0.19 eV higher.", "Some polarisation reaches 1 per μm at 3.23 eV, and at 3.34 eV all of them do, a spread of 0.12 eV. The first polarisation lies at 7° from c and the last along b, 90° apart.", "Up to 10 eV, the mean ε₂, smoothed, has peaks of 7.1 at 5.8 eV and 8.1 at 6.8 eV.", "Sunlight (AM1.5G) offers 1.9 mA/cm² above the band gap of 3.00 eV, of which a film 500 nm thick on a mirror, with no reflection at its front, absorbs 1.0. With only the radiative loss of a perfect absorber with that gap, a film's efficiency would be 2.4%."]}, "run_times": {"this_property": ["HSE06 single point with band energies (10 atoms, 36 k-points, bands at 5 k-points): 22 s on 16 vCPUs (AMD EPYC).", "r²SCAN+rVV10 single point with independent-particle optics, 2 runs (10 atoms, 60 k-points): 25 s (1 k-point for the optics, 29 empty bands) and 6.8 min (60 empty bands) on 4 vCPUs (AMD EPYC).", "Together these used 35 vCPU-minutes."]}}